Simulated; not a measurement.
{"formula": "Ba2CoWO6", "space_group": "Fm-3m", "property": "electric field gradients and quadrupole couplings", "method": {"name": "r²SCAN+U (U = 2.3 eV on Co and 3 eV on W)", "program": "dft", "known_error": "In our tests on 74 crystals, none a known magnet or with a U, 83 quadrupole couplings lay typically 10% from the measured ones, but small ones can be far off, and in four salts with nearly degenerate d orbitals Fe's Mössbauer splittings were mostly 1.6 to 3 times too large."}, "notes": ["The gradients are for atoms at rest. Vzz is the tensor's principal value of largest size. A coupling is the size of eQVzz/h, for the isotope's tabulated quadrupole moment Q (Stone, IAEA, INDC(NDS)-0833, 2021).", "Spin–orbit coupling is left out, which can move the gradients at and beside W. In our tests it moved some heavy elements' by next to nothing, and Bi's in Bi₂Se₃ by over half.", "We haven't compared a gradient at W with measurement, so the known error doesn't cover it.", "The gradients are those of the magnetic state, whose order, uneven filling of the orbitals or slight distortion can give a site a gradient or an asymmetry that the structure's symmetry forbids. Where it makes a site's atoms differ, the largest is given. An NQR line leaves out the hyperfine field of that order, which would split it.", "The remaining notes are on the crystal's structure and ground state.", "In our tests on oxides, the gap in r²SCAN with a U missed measured ones by 0.5 eV on average, and was about as often too wide as too narrow.", "r²SCAN+U can choose the wrong magnetic order, or give one to a crystal that really has none."], "caution": "The crystal's structure or ground state is in some doubt; see the notes after the results.", "structure": {"cell": {"a": 8.125}, "sites": [["Ba", "8c", 0.25, 0.25, 0.25], ["Co", "4a", 0, 0, 0], ["W", "4b", 0.5, 0.5, 0.5], ["O", "24e", 0.2627, 0, 0]], "relaxed_in": "r²SCAN+U (U = 2.3 eV on Co and 3 eV on W)", "starting_structure": "a measured one from the Crystallography Open Database"}, "values": {"sites": {"Ba": {"Vzz_1e21_V_per_m2": 0.29, "asymmetry": 0.0, "isotope": "137Ba", "quadrupole_coupling_size_MHz": 1.66, "highest_NQR_line_MHz": 0.832}, "Co": {"Vzz_1e21_V_per_m2": 9.63, "asymmetry": 0.0, "isotope": "59Co", "quadrupole_coupling_size_MHz": 97.8, "highest_NQR_line_MHz": 20.9}, "W": {"Vzz_1e21_V_per_m2": -0.39, "asymmetry": 0.23}, "O": {"Vzz_1e21_V_per_m2": 3.15, "asymmetry": 0.1, "Vzz_axis": "along ⟨100⟩ (along its bonds to Co and W)", "isotope": "17O", "quadrupole_coupling_size_MHz": 1.95, "highest_NQR_line_MHz": 0.584}}}, "ground_state": {"method": "r²SCAN+U", "program": "dft", "energy_above_hull_meV_per_atom": 0, "magnetic_order": "antiferromagnetic"}, "notes_on_the_results": {"notes": ["By Löwdin's projections, O's p orbital along the axis of Vzz holds 1.64 electrons, and the two across it 1.68 each on average. These counts move charge from anions to cations, so they compare only between sites with like neighbours, and to about 0.03 electron. So small an imbalance says little about the gradient.", "The remaining notes are on the crystal's structure and ground state.", "The electrons with a U may settle in several states, and this is the lowest that a search found in this cell."]}, "run_times": {"this_property": ["r²SCAN+U single point with electric field gradients (20 atoms, 200 k-points, spin-polarised): 27 s on 16 vCPUs (AMD EPYC).", "r²SCAN+U single point (20 atoms, 200 k-points, spin-polarised): 32 s on 16 vCPUs (AMD EPYC).", "Together these used 16 vCPU-minutes."]}}